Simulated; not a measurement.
{"material": "amorphous Mg₄₀Al₃₉Si₂₁ oxide", "family": "silicate glasses and oxynitrides", "design": {"base": "Si", "second": "Al", "second_percent": 39, "third": "Mg", "third_percent": 40, "fourth": null, "fourth_percent": 0, "nitrogen": 0}, "nominal_atomic_percent": {"Al": 16.22, "Mg": 16.63, "O": 58.42, "Si": 8.73}, "method": "One cell of this glass, which learned potentials quenched from the melt and DFT then relaxed. One cell's values scatter about the glass's. Springs kept the hot anions from pairing. So fast a quench leaves more disorder than a real glass has, and the composition may really crystallise or unmix. VASP then calculated the cells in r²SCAN+rVV10 at one k-point, without spin. A cell counts as relaxed if no force is over 0.15 eV/Å. A learned potential proposes how the ions follow a strain or a field, and directions in which it slides are pinned. That can leave one cell's modulus a fifth too high. The moduli are Voigt's averages, an upper bound. Neighbours are counted within 1.32 times the cation's usual distance to its three nearest anions, and their means are over the cations. The mean bond length averages each kind of bond's median. The formation energy is from the elements' crystals and molecules, whose runs had their own cutoff and k-meshes, with no correction. The electrons' responses are plain r²SCAN's. The spectrum is of independent electrons on a finer mesh, with the empty bands raised by HSE06's shift. Tauc's line is fitted where α is 30,000 to 200,000 per cm, and no gap is given where it ends well below the cells' lowest transitions. The index is at 633 nm, from ε∞ in a finite field, with that spectrum's dispersion.", "check_against_measurements": {"summary": "Against measurements on dense films and bulk glasses of oxides and oxynitrides, this method's mean error, and its root-mean-square error in a change, were: density 1% low and 5% (45 cases); Young's modulus 18% low and 21% (29 cases); index 1% high and 3% (34 cases); dielectric constant κ 3% low and 37% (76 cases); Tauc gap 13% low and 23% (31 cases, and 1 with no value). Over amorphous materials of all sorts, they were 1% high and 2% for 50 bond lengths, and 1% high and 13% for 53 coordination numbers. No formation energy or thermal conductivity was compared.", "properties": {"density": {"bar": "met", "least_change_taken_as_resolved": "12%"}, "Young's modulus": {"bar": "missed, with an error in a change of 21% (23% among films), against a bar of 11% and 64% for predicting no change", "least_change_taken_as_resolved": "26%"}, "refractive index": {"bar": "missed, with an error in a change of 4.1% among films, against a bar of 3.5% and 19% for predicting no change", "least_change_taken_as_resolved": "7%"}, "dielectric constant κ": {"bar": "missed, with an error in a change of 37% (45% among films), against a bar of 15% and 90% for predicting no change", "least_change_taken_as_resolved": "57%"}, "Tauc gap": {"bar": "missed, with an error in a change of 23%, against a bar of 9% and 39% for predicting no change", "least_change_taken_as_resolved": "26%"}, "mean bond length": {"bar": "missed, with an error in a change of 2.7% among films, against a bar of 2% and 22% for predicting no change", "least_change_taken_as_resolved": "4%"}, "mean coordination number": {"bar": "missed, with an error in a change of 13% (15% among films), against a bar of 10% and 69% for predicting no change", "least_change_taken_as_resolved": "17%"}}}, "atoms_in_the_cell": {"Al": 16, "Mg": 17, "O": 57, "Si": 8}, "density_g_per_cm3": 2.916, "youngs_modulus_gpa": 127.08, "mean_coordination": 4.585, "mean_bond_length_angstrom": 1.883, "formation_energy_ev_per_atom": -3.07, "static_dielectric_constant": 7.672, "refractive_index": 1.625, "tauc_gap_ev": 5.213, "bulk_modulus_gpa": 92.843, "shear_modulus_gpa": 49.958, "electronic_dielectric_constant": 2.603, "hse06_gap_between_levels_at_gamma_ev": 5.192, "failures": [], "structure_from_the_learned_potential": {"cubic_cell_side_angstrom": 10.424, "positions_angstrom": {"Al": [[0.297, 8.329, 7.554], [6.593, 4.839, 8.231], [7.781, 3.241, 3.977], [0.991, 5.501, 7.979], [0.837, 2.856, 0.025], [4.47, 9.375, 1.704], [1.529, 2.939, 6.397], [4.039, 7.342, 4.345], [5.103, 2.112, 5.613], [3.791, 0.165, 4.267], [1.402, 9.274, 4.523], [3.881, 5.13, 6.6], [4.946, 6.834, 1.239], [0.114, 4.534, 2.347], [7.884, 5.679, 0.8], [2.29, 0.5, 8.7]], "Mg": [[3.452, 3.233, 8.614], [2.525, 8.137, 9.7], [9.936, 0.521, 9.376], [3.43, 3.689, 3.985], [5.817, 1.279, 2.684], [7.147, 9.565, 0.498], [9.066, 3.792, 8.871], [1.386, 10.227, 1.408], [5.495, 3.91, 1.464], [8.039, 2.631, 1.048], [6.203, 9.47, 4.979], [5.107, 10.408, 7.816], [2.91, 8.254, 6.899], [1.175, 6.57, 4.886], [1.923, 7.49, 1.88], [0.813, 1.693, 3.564], [7.937, 8.199, 8.025]], "O": [[9.618, 7.378, 8.725], [8.559, 1.044, 6.86], [0.205, 0.186, 5.156], [4.512, 3.769, 5.666], [1.042, 7.924, 3.482], [1.354, 1.091, 10.209], [3.149, 5.947, 4.992], [1.396, 5.56, 1.606], [9.07, 2.069, 3.551], [2.2, 0.15, 3.436], [2.905, 9.072, 1.0], [9.432, 2.295, 10.071], [6.739, 3.048, 2.625], [8.772, 9.419, 9.861], [2.137, 1.892, 7.616], [7.716, 3.589, 7.495], [6.101, 2.633, 0.107], [7.579, 0.497, 1.967], [4.882, 4.552, 8.128], [4.742, 0.332, 5.793], [8.578, 7.271, 0.782], [5.16, 9.84, 3.312], [3.493, 6.274, 0.293], [10.372, 5.816, 6.473], [6.923, 2.281, 5.21], [2.295, 4.484, 7.211], [3.36, 9.476, 8.364], [8.31, 4.585, 4.917], [6.281, 8.857, 7.067], [8.167, 10.159, 4.481], [4.423, 1.883, 3.916], [6.918, 6.426, 7.394], [5.738, 7.463, 5.004], [4.787, 0.653, 1.162], [6.265, 0.155, 9.49], [10.159, 0.078, 2.418], [1.152, 8.253, 6.02], [0.254, 4.945, 4.082], [7.665, 4.974, 9.627], [10.226, 3.301, 6.319], [1.684, 7.117, 8.22], [6.218, 5.685, 1.362], [3.28, 8.854, 4.954], [0.746, 2.969, 1.841], [0.771, 9.875, 8.306], [4.334, 6.881, 7.075], [4.003, 1.436, 9.205], [0.393, 4.392, 9.205], [5.641, 8.377, 0.814], [9.141, 8.962, 6.703], [1.922, 2.768, 4.741], [8.897, 4.535, 1.686], [2.54, 3.722, 10.321], [4.011, 7.391, 2.625], [0.668, 8.276, 0.399], [5.905, 1.801, 7.33], [3.746, 4.37, 2.138]], "Si": [[9.816, 4.624, 5.472], [5.3, 1.264, 10.16], [8.784, 0.516, 3.057], [9.203, 10.317, 5.838], [5.813, 7.346, 6.643], [7.366, 2.174, 6.808], [2.768, 4.92, 0.96], [9.617, 8.036, 10.242]]}}, "structure_relaxed_by_dft": {"cubic_cell_side_angstrom": 10.411, "positions_angstrom": {"Al": [[0.29, 8.311, 7.543], [6.579, 4.832, 8.235], [7.77, 3.251, 3.971], [0.994, 5.487, 7.975], [0.837, 2.845, 0.03], [4.464, 9.362, 1.701], [1.525, 2.933, 6.383], [4.025, 7.337, 4.339], [5.1, 2.117, 5.601], [3.787, 0.172, 4.262], [1.398, 9.26, 4.511], [3.873, 5.126, 6.594], [4.943, 6.824, 1.242], [0.116, 4.522, 2.346], [7.873, 5.676, 0.821], [2.287, 0.493, 8.687]], "Mg": [[3.444, 3.223, 8.594], [2.527, 8.128, 9.68], [9.926, 0.521, 9.36], [3.426, 3.682, 3.979], [5.814, 1.273, 2.686], [7.14, 9.559, 0.5], [9.049, 3.802, 8.89], [1.392, 10.219, 1.403], [5.487, 3.903, 1.464], [8.026, 2.618, 1.049], [6.197, 9.457, 4.972], [5.097, 10.395, 7.8], [2.898, 8.244, 6.887], [1.162, 6.564, 4.871], [1.916, 7.48, 1.862], [0.819, 1.693, 3.554], [7.924, 8.191, 8.013]], "O": [[9.601, 7.364, 8.715], [8.555, 1.046, 6.851], [0.216, 0.187, 5.152], [4.513, 3.775, 5.651], [1.054, 7.909, 3.467], [1.353, 1.088, 10.193], [3.132, 5.949, 4.994], [1.388, 5.548, 1.597], [9.061, 2.077, 3.547], [2.2, 0.152, 3.427], [2.904, 9.064, 0.987], [9.42, 2.289, 10.066], [6.726, 3.041, 2.623], [8.769, 9.411, 9.856], [2.131, 1.879, 7.596], [7.709, 3.588, 7.504], [6.091, 2.636, 0.097], [7.574, 0.508, 1.959], [4.867, 4.55, 8.119], [4.733, 0.34, 5.79], [8.57, 7.264, 0.797], [5.156, 9.826, 3.309], [3.489, 6.265, 0.295], [10.36, 5.806, 6.473], [6.92, 2.288, 5.206], [2.291, 4.469, 7.201], [3.36, 9.461, 8.349], [8.287, 4.596, 4.917], [6.275, 8.85, 7.04], [8.162, 10.157, 4.477], [4.421, 1.884, 3.905], [6.909, 6.417, 7.394], [5.725, 7.446, 4.989], [4.79, 0.65, 1.159], [6.26, 0.149, 9.47], [10.154, 0.077, 2.417], [1.145, 8.241, 6.007], [0.245, 4.944, 4.073], [7.643, 4.977, 9.635], [10.209, 3.289, 6.301], [1.682, 7.106, 8.207], [6.212, 5.677, 1.387], [3.277, 8.851, 4.95], [0.753, 2.959, 1.844], [0.769, 9.856, 8.298], [4.325, 6.876, 7.066], [3.992, 1.427, 9.187], [0.402, 4.374, 9.202], [5.637, 8.366, 0.807], [9.127, 8.944, 6.693], [1.924, 2.759, 4.731], [8.888, 4.52, 1.687], [2.545, 3.704, 10.306], [4.006, 7.393, 2.619], [0.675, 8.256, 0.394], [5.9, 1.8, 7.326], [3.738, 4.367, 2.139]], "Si": [[9.797, 4.621, 5.466], [5.294, 1.263, 10.14], [8.778, 0.52, 3.056], [9.201, 10.305, 5.835], [5.808, 7.333, 6.628], [7.362, 2.177, 6.805], [2.759, 4.909, 0.954], [9.607, 8.021, 10.233]]}}, "run_times": ["melt and quench on the learned potential PET-MAD-S 1.6 (with VASP's single points, to correct its pressure), 6 runs (96 to 101 atoms): 4,959 to 6,623 s each on 4 vCPUs (AMD EPYC).", "r²SCAN+rVV10 relaxation in VASP, 6 runs (96 to 101 atoms): 188 to 387 s each on 16 vCPUs (AMD EPYC, Intel Xeon).", "r²SCAN response to a field in VASP, 4 runs (98 to 101 atoms): 632 to 1,093 s each on 16 vCPUs (AMD EPYC).", "r²SCAN+rVV10 force constants in VASP, 4 runs (98 to 101 atoms): 436 to 719 s each on 16 vCPUs (AMD EPYC).", "r²SCAN+rVV10 elastic constants in VASP, 6 runs (96 to 101 atoms): 551 to 1,120 s each on 16 vCPUs (AMD EPYC, Intel Xeon).", "HSE06 levels in VASP, 4 runs (98 to 101 atoms): 81 to 141 s each on 16 vCPUs (AMD EPYC).", "r²SCAN optical spectrum in VASP, 4 runs (98 to 101 atoms): 276 to 647 s each on 16 vCPUs (AMD EPYC, Intel Xeon)."]}